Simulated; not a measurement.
{"formula": "Sb2S3", "space_group": "Pnma", "property": "point defect", "of": {"defect": "Cl on S's site", "site": ["S", "4c", 0.376, 0.25, 0.5608]}, "method": {"name": "r²SCAN+rVV10 supercell at one k-point, searched from several starting structures in PBEsol, corrected for its size, and set against HSE06's band edges, with the energies of the states that are stable or nearly so from a larger supercell of 120 atoms", "program": "VASP 6.6.1, with our DFT code for the band edges and the permittivity, and pydefect 0.10.1 for the correction", "known_error": "Twenty donors' levels were 0.15 eV from measured ones on average, but the seven deeper than 0.1 eV were 0.4 off and the worst 1.4; formation energies were 0.5 eV off for Schottky and Frenkel pairs, nearly all in halides, and a like calculation of neutral oxygen vacancies was 0.8 eV off; those tests had no larger supercell."}, "notes": ["Charges from +1 to −1 were calculated, in a supercell of 60 atoms whose images lie 11.2 Å apart. There, at one mean-value k-point, away from Γ, VASP relaxed 29 defect structures with PBEsol, and then, with r²SCAN+rVV10, the best at each charge that the defect held. A relaxation stops, often at its first step in the second functional, once it is predicted to gain under 4 meV more in the first or 8 meV in the second, and that gain is counted. One that runs out of steps may have up to 50 meV left. The size correction (after Kumagai and Oba) uses a static permittivity of 11 to 123 by axis. Each of three sites of S had its own search through the charges. The numbers here are for the site S3, on which the defect costs least in r²SCAN+rVV10, to within 0.05 eV, at a charge of −1.", "Only the nearest neighbours are listed, so longer bonds may be left out. An element's sites are numbered in the order in which the structure lists them.", "The remaining notes are on the crystal's structure and ground state.", "The gap in r²SCAN+rVV10 is typically 20 to 30% too narrow, by our tests."], "caution": "The crystal's structure or ground state is in some doubt; see the notes after the results.", "structure": {"cell": {"a": 11.479, "b": 3.842, "c": 11.215}, "sites": [["Sb", "4c", 0.0289, 0.25, 0.1732], ["Sb", "4c", 0.3526, 0.25, 0.965], ["S", "4c", 0.0496, 0.25, 0.6223], ["S", "4c", 0.2045, 0.25, 0.3091], ["S", "4c", 0.376, 0.25, 0.5608]], "relaxed_in": "r²SCAN+rVV10", "starting_structure": "a calculated one from the Materials Project"}, "values": {"host_band_gap_eV": 1.82, "stable_charges": [1, -1], "transition_levels": [{"charges": "+1/-1", "above_valence_band_eV": 1.41, "below_conduction_band_eV": 0.42}], "formation_energy_with_fermi_level_at_valence_band_top_eV": {"+1": -0.83, "0": 0.91, "-1": 1.99}, "formation_energy_with_fermi_level_in_mid_gap_eV": 0.09, "growth_for_these_energies": {"favours_the_defect": "most", "chemical_potentials_from_elements_at_0_K_eV": {"Cl": -1.52, "S": -0.53}, "in_equilibrium_with": ["elemental Sb", "solid SbSCl (structure by analogy)"]}, "capture_of_a_carrier": {"charge_before": -1, "captures": "hole", "zero_phonon_line_eV": 1.08, "relaxation_energy_eV": 0.71, "mean_phonon_energy_meV": 12, "huang_rhys_factor": 61.7, "classical_barrier_to_nonradiative_capture_eV": 0.05, "emission_peak_if_radiative_eV": null, "emission_width_at_300_K_eV": null}}, "ground_state": {"method": "r²SCAN+rVV10", "program": "our DFT code", "energy_above_hull_meV_per_atom": 0, "magnetic_order": "none"}, "notes_on_the_results": {"notes": ["Aligned by the mean electrostatic potential, HSE06's valence-band top lies 0.21 eV below r²SCAN+rVV10's, and its conduction-band bottom 0.17 eV above r²SCAN+rVV10's, whose gap is 1.45 eV with the supercell's settings. These values leave out spin–orbit coupling, which narrows the ground state's gap by 0.05 eV. Unless it is said below, a deep level stays put while those edges move, so its depth changes by that edge's shift.", "With r²SCAN+rVV10, VASP also relaxed the states that are stable or nearly so in a larger supercell, of 120 atoms whose images lie 16.0 Å apart, and corrected them likewise. That changed their energies by −0.04 eV at +1, −0.05 eV at 0 and −0.09 eV at −1. The results include those changes, while the structures, the relaxation that follows a capture and any other state's energy are the first cell's. Counting from the valence-band top, the first cell alone gave (+1/−1) at 1.43 eV.", "The level (+1/−1) takes more than one electron at once (negative U), and there the charge 0 lies 0.33 eV higher.", "At a charge of +1, it has 3 Sb at 2.77 to 3.27 Å, where S had 3 Sb at 2.54 to 3.16 Å. At a charge of −1, it has 1 Sb at 2.53 Å, where S had 2 Sb at 2.54 Å, and 2 Sb atoms have moved 0.8 to 1.0 Å off their sites.", "At a charge of −1 the defect can capture a hole from the valence-band top, which frees 1.08 eV. The atoms then move, by 14.2 amu^½ Å in mass-weighted distance, and give 0.71 eV to phonons, so the emission peaks at 0.37 eV. Of that relaxation, 0.10 eV is the correction for the cell's size, mostly for the ions' polarisation beyond it. The motion and its forces are only those within the cell. By the forces that set off that motion, the phonons' mean energy is 12 meV, and so the Huang–Rhys factor is 62. That makes the band 0.21 eV wide at half its height in the cold, and 0.46 eV at 300 K. The two states' parabolas cross 0.05 eV up, which is the classical barrier to capture without light. Any error in HSE06's gap passes into these energies. This capture is at the level (0/−1), 1.08 eV above the valence-band top and 0.75 eV below the conduction-band bottom. That isn't among the levels above, since the state at a charge of 0 misses being stable by 0.33 eV where it comes nearest. In that state, with one unpaired electron and 54% of the atoms' spin on one Sb, it has 3 Sb at 2.62 to 3.17 Å, where S had 2 Sb at 2.54 Å, and lies 0.4 Å off the site. Stiff modes rule the phonons' mean energy, so the Huang–Rhys factor is a lower bound. By these energies so much of what the capture frees goes to phonons that it would hardly give light, so its peak and width are only for information. In our tests in GaN, this method's emission peaks were 0.15 to 0.9 eV too low.", "The levels on the other sites are only for information, and are from r²SCAN+rVV10's energies in the first supercell, counted from HSE06's valence-band top. On S2 it costs 0.04 eV more in mid-gap, and has (+1/−1) at 1.48 eV. On S1 it costs 0.25 eV more in mid-gap, and has (+1/−1) at 1.42 eV.", "Cl₂ is taken as no richer than at 1000 K and 1 bar, and all else is at 0 K. With the Fermi level less than 0.83 eV above the valence-band top its energy is below zero, so it would form until it had pushed the Fermi level back.", "The remaining notes are on the crystal's structure and ground state.", "The crystal's relaxation began in space group Pmn2_1 with 20 atoms in the primitive cell, and ended within 0.03 Å of the higher symmetry of space group Pnma.", "Only estimates put some other structures of this formula higher, so one may still be lower. They rest partly on a stored DFT result in ABINIT's r²SCAN, shifted by a fit to the scale of our DFT code's r²SCAN+rVV10, and partly on a structure that a learned potential relaxed, and DFT didn't."]}, "run_times": {"this_property": ["Our DFT code, r²SCAN single point, 2 runs (20 atoms): 13 s (20 k-points) and 20 s (90 k-points) on 4 vCPUs (AMD EPYC).", "Our DFT code, r²SCAN single point with band energies (20 atoms, 20 k-points, bands at 59 k-points): 11 s on 16 vCPUs (AMD EPYC).", "Our DFT code, r²SCAN single point with band energies, 5 runs (20 atoms): from 13 s (20 k-points, bands at 4 k-points) to 18 s (48 k-points, bands at 4 k-points) on 4 vCPUs (AMD EPYC), summing to 80 s.", "Our DFT code, HSE06 single point with band energies (20 atoms, 32 k-points, bands at 2 k-points): 1.9 min on 32 vCPUs (AMD EPYC).", "Our DFT code, r²SCAN DFPT Γ-point phonons, permittivity and Born charges with their ground state (20 atoms, 32 k-points, 32-point k-mesh for the density and further k-points of its own for the field's response): 2.4 min on 16 vCPUs (AMD EPYC).", "Our DFT code, r²SCAN DFPT Γ-point phonons with their ground state (20 atoms, 126 k-points): 2.1 min on 16 vCPUs (AMD EPYC).", "pydefect, finite-size charge corrections, 32 runs: 2 to 3 s each on 4 vCPUs (AMD EPYC), summing to 78 s.", "Its runs, timed or not, include those on the perfect crystal, and any on an element, but not those behind its hull of competing phases."]}}